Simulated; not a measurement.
{"formula": "VFe4", "space_group": "I4/m", "property": "plasma frequency and Fermi velocity", "method": {"name": "r²SCAN", "program": "The DFT code and BoltzTraP2 26.3.1", "known_error": "In our tests on 28 metals, its plasma frequencies missed the measured ones by 13% in the median and were mostly too high, most of all in the magnets Fe and FeSn, at 1.7 and 2.6 times the measured."}, "notes": ["BoltzTraP2 interpolated the bands from 527 irreducible k-points. The sums over the Fermi surface are at 300 K, without spin–orbit coupling. The plasma frequency is Drude's, unscreened. All electrons are taken to have one mean free path λ, which isn't calculated. Correlations that make electrons heavier are left out.", "These are the figures of the magnetic order that is given, and can change much with that order.", "The remaining notes are on the crystal's structure and ground state.", "r²SCAN puts the magnetic metals Cr, Fe and Co too low in energy beside many of their compounds, so one that has been made can seem unstable, most of all where that element is among its competing phases.", "r²SCAN can give a metal moments that are too large, or that the real one lacks, and can choose the wrong order."], "structure": {"cell": {"a": 6.412, "c": 2.909}, "sites": [["V", "2a", 0, 0, 0], ["Fe", "8h", 0.1976, 0.3996, 0]], "relaxed_in": "r²SCAN", "starting_structure": "a calculated one from the Alexandria database"}, "values": {"plasma_frequency_eV": 4.37, "rms_fermi_velocity_1e5_m_per_s": 4.54, "resistivity_times_mean_free_path_1e-16_ohm_m2": 12.6, "lowest_plasma_frequency_eV": 3.97, "highest_plasma_frequency_eV": 4.56, "resistivity_times_mean_free_path_along_best_axis_1e-16_ohm_m2": 11.7, "resistivity_times_mean_free_path_along_worst_axis_1e-16_ohm_m2": 14.7, "spin_polarisation_of_current_percent": 16}, "ground_state": {"method": "r²SCAN", "program": "dft", "energy_above_hull_meV_per_atom": 9, "magnetic_order": "ferrimagnetic"}, "notes_on_the_results": {"notes": ["The plasma frequency is 4.56 eV in the ab plane and 3.97 along c, with a root mean square of 4.37.", "The resistivity times λ is 11.7 × 10⁻¹⁶ Ω m² in the ab plane and 14.7 along c, with a harmonic mean of 12.6.", "The mean plasma frequency is 3.32 eV for the majority spin and 2.84 eV for the minority spin, which add in squares. In these sums the two spins have 0.23 and 0.19 states per eV and atom, with root-mean-square velocities of 4.68 and 4.36 × 10⁵ m/s. With one relaxation time, the current's spin polarisation is 16%, in favour of the majority spin."]}, "run_times": {"this_property": ["r²SCAN single point with band energies, 3 runs (5 atoms, 1,536 k-points, spin-polarised): from 11 s (bands at 181 k-points) to 16 s (bands at 527 k-points) on 16 vCPUs (AMD EPYC), summing to 40 s.", "BoltzTraP2, band interpolation and Boltzmann transport, 2 runs (5 atoms, 10 bands): 10 s (181 irreducible k-points) and 13 s (527 irreducible k-points) on 4 vCPUs (AMD EPYC).", "Together these used 12 vCPU-minutes."]}}